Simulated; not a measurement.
{"formula": "ScHfIrAu", "space_group": "P4mm", "property": "relaxed structure and formation energy", "method": {"name": "r²SCAN", "program": "our DFT code", "known_error": "On alloys and other crystals with few anions or none in our tests, it missed measured formation enthalpies by 0.05 eV per atom and volumes by 1.5% on average. Its competing phases and elements may have used any of our builds. Put on one zero, their energies agreed within 0.13 meV per atom in nine of ten, but about one magnetic run in fifty ended in another state."}, "notes": ["The values with spin–orbit coupling rest on a further run, with no atom moved. All the others leave it out. In our tests on six compounds, our DFT code and VASP differed by 0.01 eV per atom on average in the coupling's effect on the formation energy.", "The hull is built from a list of measured and predicted phases of these elements, in the same method. Most of those were relaxed by a learned potential and then loosely by DFT, which in a few left the potential's cell as it was.", "In our tests the cohesive energies of 22 transition metals missed by 0.4 eV per atom on average, and a compound carries its elements' errors in proportion.", "The states at the Fermi level are averaged over about 0.1 eV.", "The formation energy is relative to hcp Sc (ferromagnetic in r²SCAN, unlike the real metal; the moments lower that metal by about 40 meV per Sc atom), hcp Hf, fcc Ir and fcc Au.", "Our list of phases has no other structure of this formula, so none was compared."], "caution": "Some of these results are doubtful; see the notes after them.", "structure": {"cell": {"a": 3.188, "c": 7.177}, "sites": [["Sc", "1a", 0, 0, 0], ["Hf", "1a", 0, 0, 0.4714], ["Ir", "1b", 0.5, 0.5, 0.2434], ["Au", "1b", 0.5, 0.5, 0.737]], "relaxed_in": "r²SCAN", "before_relaxation": {"source": "a calculated one from the Alexandria database", "space_group": "P4mm", "cell": {"a": 3.323, "c": 6.754}, "sites": [["Sc", "1a", 0, 0, 0], ["Hf", "1a", 0, 0, 0.4733], ["Ir", "1b", 0.5, 0.5, 0.2522], ["Au", "1b", 0.5, 0.5, 0.7386]]}}, "values": {"formation_energy_eV_per_atom": -0.84, "energy_above_hull_meV_per_atom": 117, "cohesive_energy_eV_per_atom": 6.07, "band_gap_eV": 0.0, "states_at_fermi_level_per_eV_per_atom": 0.73, "unenhanced_sommerfeld_coefficient_mJ_per_K2_per_mol_of_atoms": 1.73, "density_g_per_cm3": 13.95, "volume_Å3_per_atom": 18.23, "magnetic_order": "none", "formation_energy_with_spin_orbit_eV_per_atom": -0.851, "band_gap_with_spin_orbit_eV": 0.0, "states_at_fermi_level_with_spin_orbit_per_eV_per_atom": 0.76, "dimensions_of_bonding": 3, "is_polar": true, "nearest_neighbours_Å": {"Hf–Ir": 2.79, "Sc–Ir": 2.85, "Sc–Au": 2.94}, "neighbours": {"Sc": "4 Ir at 2.85 Å, 4 Au at 2.94 Å, 4 Sc at 3.19 Å and 1 Hf at 3.38 Å", "Hf": "4 Ir at 2.79 Å, 4 Au at 2.95 Å, 4 Hf at 3.19 Å and 1 Sc at 3.38 Å", "Ir": "4 Hf at 2.79 Å, 4 Sc at 2.85 Å and 4 Ir at 3.19 Å", "Au": "4 Sc at 2.94 Å, 4 Hf at 2.95 Å and 4 Au at 3.19 Å"}, "shortest_distances_of_other_pairs_Å": {"Ir–Au": 3.54}, "lowest_mixture_of_other_formulas": [{"formula": "HfIr", "space_group": "Cmcm", "share_of_atoms": 0.5, "formation_energy_eV_per_atom": -1.053, "structure_is_by_analogy": true}, {"formula": "ScAu", "space_group": "Cmcm", "share_of_atoms": 0.5, "formation_energy_eV_per_atom": -0.86, "structure_is_by_analogy": true}], "energy_above_that_mixture_meV_per_atom": 117}, "notes_on_the_results": {"notes": ["DFT reaches this structure both by itself and after a learned potential has taken the relaxation's first steps. No distortion of lower symmetry was looked for, except any that an order of spins or orbitals brings, so the crystal may be unstable against one.", "In a separate calculation of its elastic constants at 0 K, a strain lowered the structure's energy, so it came out mechanically unstable. These values are for it undistorted.", "The ScAu in the mixture lies 5 meV per atom below a measured form, which is in space group Pm-3m (COD 1510291).", "No lower state came from starting with parallel or opposed spins. The first, coarse run had moments, which died in the relaxation."]}, "run_times": {"relaxation_and_ground_state": ["The learned potential PET-MAD, first guess at the structure, which DFT may not use (4 atoms): 11 s on 4 vCPUs (Intel Xeon).", "Our DFT code, r²SCAN single point, 12 runs: from 8 s (4 atoms, 512 k-points, light settings) to 40 s (8 atoms, 216 k-points, spin-polarised, light settings) on 4 vCPUs (Intel Xeon), summing to 3.9 min.", "Our DFT code, r²SCAN relaxation, 4 runs (4 atoms): from 13 s (192 k-points, 4 steps) to 65 s (512 k-points, spin-polarised, 8 steps) on 4 vCPUs (Intel Xeon), summing to 2.6 min.", "Our DFT code, r²SCAN relaxation (4 atoms, 2,890 k-points, 8 steps): 27 s on 16 vCPUs (Intel Xeon).", "Our DFT code, r²SCAN single point with band energies (4 atoms, 576 k-points, bands at 270 k-points): 30 s on 4 vCPUs (Intel Xeon).", "Our DFT code, r²SCAN single point with density of states (4 atoms, 2,000 k-points): 33 s on 4 vCPUs (Intel Xeon).", "Our DFT code, r²SCAN+SOC single point with density of states (4 atoms, 2,000 k-points): 54 s on 16 vCPUs (Intel Xeon).", "Together these used 52 vCPU-minutes."]}}